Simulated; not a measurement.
{"formula": "La2MnPd3Sb4", "space_group": "P-4m2", "property": "magnetic moments under pressure", "method": {"name": "r²SCAN, from cells of slightly less and more volume with the shape and atoms relaxed, at 0 K", "program": "dft", "known_error": "In our tests of r²SCAN on three strongly magnetic metals, the net moment's fall with pressure was within 12% of the measured one in two of them, but three times too small in YFe₂, and in 29 crystals whose d ln m/d ln V was 1 or more, another meta-GGA found no magnetic order in half, and typically differed by a factor of two in the rest."}, "notes": ["The values leave out spin–orbit coupling.", "The remaining notes are on the crystal's structure and ground state.", "r²SCAN can give a metal moments that are too large, or that the real one lacks, and can choose the wrong order."], "caution": "Some of these results are doubtful; see the notes after them.", "structure": {"cell": {"a": 4.538, "c": 11.269}, "sites": [["La", "2g", 0, 0.5, 0.2489], ["Mn", "1a", 0, 0, 0], ["Pd", "1b", 0.5, 0.5, 0], ["Pd", "2g", 0, 0.5, 0.6325], ["Sb", "1c", 0.5, 0.5, 0.5], ["Sb", "1d", 0, 0, 0.5], ["Sb", "2g", 0, 0.5, 0.8648]], "relaxed_in": "r²SCAN", "starting_structure": "a calculated one from the Alexandria database"}, "values": {"log_moment_slope_with_log_volume": 0.4, "hydrostatic_bulk_modulus_GPa": 91.4}, "ground_state": {"method": "r²SCAN", "program": "dft", "energy_above_hull_meV_per_atom": 48, "magnetic_order": "antiferromagnetic"}, "notes_on_the_results": {"notes": ["With 2% less and more volume (steps of 0.02 in ln V), and the shape and atoms relaxed, in the same magnetic order, the pressure changes by +1.92 and −1.74 GPa, which is a bulk modulus of 91.4 GPa. Each 1% of volume changes a by 0.35% and c by 0.30%.", "The integral of the spin density's size, which is 0.46 μB per atom, changes by −0.81% when squeezed and by +0.78% when stretched, so d ln m/d ln V is 0.40.", "Its elastic constants didn't settle whether the structure is mechanically stable, and these results are for it with its symmetry kept."]}, "run_times": {"this_property": ["r²SCAN relaxation in a fixed cell, 7 runs (20 atoms, 192 k-points, spin-polarised): from 53 s (2 steps) to 4.3 min (4 steps) on 16 vCPUs, summing to 17 min."]}}